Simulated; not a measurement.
{"property": "capture of carriers at a defect's level", "host": "α-Al₂O₃", "formula": "Al2O3", "space_group": "R-3c", "defect": "Mg on a site of Al next to an interstitial Cu", "symbol": "Mg_Al–Cu_i", "level": "(+2/+1)", "series": ["Capture at the levels of Mg_Al–Cu_i in α-Al₂O₃", "Capture at the (+2/+1) level of Mg_Al in α-Al₂O₃, alone and with a neighbouring defect", "Capture at the (+2/+1) level of Cu_i in α-Al₂O₃, alone and with a neighbouring defect"], "method": "Every value is calculated by DFT, and not measured, in our plane-wave PAW DFT code. Each is under its method's name: the screened hybrid HSE06; DD-r²SCAN, which is r²SCAN with a share of 1/ε∞ = 0.322 of unscreened exact exchange; the middle-range hybrid HISS; or plain r²SCAN, whose gap is too narrow. The cell has 190 sites, on r²SCAN's lattice, with one mean-value k-point and smooth cutoffs centred on 510 eV (HSE06 and HISS) and 540 eV (DD-r²SCAN and r²SCAN). Each charge's start came from a search of many sites, shapes and spins in r²SCAN and HSE06, on an earlier build. HSE06 relaxed those starts. To find two states that a downhill path joins, one charge's structure is then given the other charge and relaxed. Each method relaxed both states at those spins, and followed each along the line through the minima, with closed shells kept unpolarised. Lower electronic states were searched for at both minima's structures, and not at the other points. The points take a looser SCF tolerance than the default, which moved a test's energy by under 0.2 meV. Where the carrier leaves its orbital on the defect, the difference of the two curves is extended as a straight line. Levels have Kumagai and Oba's correction (Phys. Rev. B 89, 195205), and count from that method's own band edges. The ions beyond the cell are added, as a second vibration that a point charge displaces, to the relaxation energies, Huang–Rhys factors, light, barriers and cross-sections. Cross-sections follow Alkauskas, Yan and Van de Walle (Phys. Rev. B 90, 075202), on each method's anharmonic curves. All take HSE06's electron–phonon coupling with the bands within 26 meV of the edge, uncorrected for the cell's charge, and a point charge's Sommerfeld factor at HSE06's harmonic mean mass. That analysis is by our own code. There is no spin–orbit coupling, dispersion term, vibrational entropy or narrowing of the gap by vibrations.", "lab_check": {"result": "This kind missed most of the marks that were set before it was compared with measurements. Only its levels passed. The figures are HSE06's, mostly for Si, Ge and GaN, and no gate oxide or silicon nitride was checked.", "levels": "Passed in HSE06 and DD-r²SCAN, and missed in the other two. 55 of 57 were found, and missed by 0.13 eV on average (10% of the gap), and by up to 0.67. DD-r²SCAN's missed by 0.13, HISS's by 0.18 and r²SCAN's by 0.28. Differences within a host missed by 0.14 eV, which is 90% of their mean size, though those over 0.2 eV had the right sign in 93% of pairs. The only three in oxides (Ga₂O₃ and ZnO) were all about 0.4 eV too shallow (34 to 71% of their depth). HSE06's gaps of GaN and AlN are 8% too narrow, and the other hybrids' 5 to 16% too wide. Oxides' gaps may be further off.", "relaxation_energies": "Missed. 20 were too large by 0.17 eV on average (53% of the measured mean), as an offset and not a factor, and the other hybrids' were larger still. In GaN about 0.07 eV of that comes from how the measured ones are defined. Changes within a host were good to 28%, and those over 0.1 eV had the right sign in 96% of pairs. Ten phonon energies were 37% too low, largely as they leave out the ions beyond the cell.", "light": "Missed. All 16 energies were too low, by 0.45 eV on average (17%; DD-r²SCAN's missed by 12% and HISS's by 11%) and by up to 1.3 in ZnO, though changes over 0.2 eV within a host all had the right sign. Ten widths in GaN were within 11% on average, but their order was unreliable.", "cross_sections": "Missed badly. 30 of 44 got a value. The 16 that release under three times their relaxation energy were off by a median factor of 10, and by up to 10⁵. The other 14 were off by a median factor of about 6,000, and by up to 10¹⁰ or more, nearly all too low, as were all 7 at attractive centres.", "barriers": "Missed. The cross-sections' own had a value for only 11, which missed by 0.02 eV on average, or as much as their size. Of the 16 classical barriers on the curves, 8 were under 0.1 eV, and the rest were 0.12 to 2.3 eV. So a high barrier or a small cross-section here doesn't show that the real capture is slow."}, "known_error": "A random sample, of 69 levels of 25 defects, was repeated in HSE06 in a cell about twice as large, at one k-point. In gaps over 2 eV the levels moved by 0.3% of the gap on average, the relaxation energies by 1.5% of their mean and the barriers by 5% of theirs. In narrower gaps those were 1.3%, 7% and 27%, the last mostly in a few cases. Cross-sections typically moved under twofold, but at worst by over 10⁵ (in Ge). By the later, fuller set of those repeats, about one in nine distances between the minima, and one in seven Huang–Rhys factors, moved by 10% or more. Searching 26 crossings in all coordinates changed their barriers by about 20% of their mean, and lowered 5 by over 0.1 eV. In a small cell, VASP's HSE06 repeated 172 sums of the two relaxation energies to 0.3% of their mean in the wider gaps, and to 0.5% in the narrower. In one more it ended in another electronic state, and was 55% higher. A barrier that rests on an extended curve is rough. Searching 61 defects again, with three times the random moves, found a lower state at 7 of their 183 stable charges (4%).", "definitions": "Q is the mass-weighted distance along the straight line from the higher charge's minimum (x = 0) to the lower's (x = 1). A charge's relaxation energy is its energy at the other's structure above its own minimum. Its phonon energy is from the cell's curvature along Q about that minimum, and its Huang–Rhys factor counts the phonons in its relaxation. A barrier on the curves is the least classical energy at which the two states meet, with the carrier at its band's edge. Tunnelling or a crossing off the line can make a real activation energy far lower, and a repulsive centre's field adds to it. Marcus's is (released − λ)²/4λ, for the mean relaxation energy λ, where the two are within twofold. A capture is inverted if it releases more than the final charge's relaxation energy. Light's energies are vertical ones, between the level and that band's edge. They're given where they lie in the gap and both charges keep the carrier on the defect, and don't show that it glows. A width is at half height, for a Gaussian. It takes one vibration along the line for all those in the cell, and so is narrower than they would give wherever soft and stiff ones both take part. A cross-section is for direct capture by many phonons alone, into one final structure, and is the coefficient over √(3kT/m), with the density-of-states mass. It leaves out capture through excited or hydrogen-like states, other vibrations, Auger capture and light, so a real one can be far larger. The carrier is taken to be in its band, though many oxides trap holes by themselves. A host's atom between the sites, with an empty site beside it, has sometimes just swung aside by about 1 Å, with its bonds whole. A small v is a vacancy.", "notes_with_values_in_HSE06_unless_they_name_another_method": ["Some of these results are doubtful; see the notes after them."], "band_gap_eV": {"HSE06": 8.11, "DD-r²SCAN": 10.15, "HISS": 9.45, "r²SCAN": 7.15}, "level_above_valence_band_eV": {"HSE06": 1.22, "DD-r²SCAN": 2.1, "HISS": 1.53, "r²SCAN": 0.93}, "distance_between_the_minima_u½Å": {"HSE06": 1.33, "DD-r²SCAN": 1.31, "HISS": 1.37, "r²SCAN": 1.23}, "longest_move_of_an_atom_Å": {"HSE06": 0.16, "DD-r²SCAN": 0.12, "HISS": 0.16, "r²SCAN": 0.12}, "part_of_each_relaxation_energy_from_ions_beyond_the_cell_eV": 0.39, "states": [{"charge": 2, "net_spin_μB": 2, "structure_in_HSE06": "One Cu lies between the sites, with 6 O at 1.92 to 1.93 Å, 1 Mg at 2.24 Å and 1 Al at 2.29 Å. One Mg lies 0.32 Å from a 6-fold site of Al, with 6 O at 1.91 to 2.06 Å, 1 Cu at 2.24 Å and 1 Al at 2.44 Å. Those two atoms are 2.24 Å apart.", "relaxation_energy_eV": {"HSE06": 1.17, "DD-r²SCAN": 1.28, "HISS": 1.27, "r²SCAN": 1.03}, "phonon_energy_meV": {"HSE06": 63, "DD-r²SCAN": 67, "HISS": 65, "r²SCAN": 62}, "Huang_Rhys_factor": {"HSE06": 16.0, "DD-r²SCAN": 17.0, "HISS": 17.0, "r²SCAN": 14.0}}, {"charge": 1, "net_spin_μB": 1, "structure_in_HSE06": "One Cu lies between the sites, with 6 O at 1.94 to 2.08 Å, 1 Mg at 2.20 Å and 1 Al at 2.26 Å. One Mg lies 0.30 Å from a 6-fold site of Al, with 6 O at 1.91 to 2.08 Å, 1 Cu at 2.20 Å and 1 Al at 2.45 Å. Those two atoms are 2.20 Å apart.", "relaxation_energy_eV": {"HSE06": 1.27, "DD-r²SCAN": 1.39, "HISS": 1.37, "r²SCAN": 1.17}, "phonon_energy_meV": {"HSE06": 65, "DD-r²SCAN": 70, "HISS": 66, "r²SCAN": 65}, "Huang_Rhys_factor": {"HSE06": 17.0, "DD-r²SCAN": 18.0, "HISS": 18.0, "r²SCAN": 16.0}}], "electron_capture": {"reaction": "Mg_Al–Cu_i(+2) + e⁻ → Mg_Al–Cu_i(+1)", "centre": "attractive", "energy_released_eV": {"HSE06": 6.89, "DD-r²SCAN": 8.05, "HISS": 7.92, "r²SCAN": 6.23}, "barrier_rests_on_an_extended_curve_in": "HSE06, DD-r²SCAN, HISS and r²SCAN", "barrier_on_the_curves_eV": {"HSE06": "over 2.5", "DD-r²SCAN": "over 2.5", "HISS": "over 2.5", "r²SCAN": "over 2.5"}, "Marcus's_barrier_eV": {"HSE06": "over 2.5", "DD-r²SCAN": "over 2.5", "HISS": "over 2.5", "r²SCAN": "over 2.5"}, "emitted_light_eV": {"HSE06": 5.63, "DD-r²SCAN": 6.66, "HISS": 6.55, "r²SCAN": 5.05}, "its_width_at_0_K_eV": {"HSE06": 0.72, "DD-r²SCAN": 0.8, "HISS": 0.75, "r²SCAN": 0.73}, "absorbed_light_that_frees_the_carrier_eV": {"HSE06": 8.06, "DD-r²SCAN": 9.33, "HISS": 9.18}, "doubts_on_the_cross_section": "In HSE06 the capture releases over three times its relaxation energy, where one vibration gives far too little, and other routes usually take over. An attractive centre often captures much faster through its hydrogen-like states.", "direct_multiphonon_cross_section_at_300_K_cm²": {"HSE06": "under 1e-24", "DD-r²SCAN": "under 1e-24", "HISS": "under 1e-24", "r²SCAN": "under 1e-24"}, "in_HSE06": {"coupling_eV_per_u½Å": 0.11, "coupling_taken_at": "Mg_Al–Cu_i(+1)", "Sommerfeld_factor_at_300_K": 20.0}}, "hole_capture": {"reaction": "Mg_Al–Cu_i(+1) + h⁺ → Mg_Al–Cu_i(+2)", "centre": "repulsive", "energy_released_eV": {"HSE06": 1.22, "DD-r²SCAN": 2.1, "HISS": 1.53, "r²SCAN": 0.93}, "barrier_on_the_curves_eV": {"HSE06": 0.0, "HISS": 0.02, "r²SCAN": 0.0}, "Marcus's_barrier_eV": {"HSE06": 0.0, "DD-r²SCAN": 0.11, "HISS": 0.01, "r²SCAN": 0.01}, "emitted_light_eV": {"HSE06": 0.06, "DD-r²SCAN": 0.82, "HISS": 0.26}, "absorbed_light_that_frees_the_carrier_eV": {"HSE06": 2.49, "DD-r²SCAN": 3.49, "HISS": 2.9, "r²SCAN": 2.1}, "doubts_on_the_cross_section": "The coupling along the line is very weak, as it is where symmetry forbids it, so other vibrations, or a band just past the edge, may carry the capture. The coupling is that of one of several orbitals of nearly the same energy, so the carrier's own may differ.", "direct_multiphonon_cross_section_at_300_K_cm²": {"HSE06": 3.5e-22, "DD-r²SCAN": 2.5e-23, "HISS": 2.8e-22, "r²SCAN": 2.9e-22}, "its_range_among_the_hybrids_in_decades": 1.1, "in_HSE06": {"coupling_eV_per_u½Å": 0.0002, "coupling_taken_at": "Mg_Al–Cu_i(+2)", "Sommerfeld_factor_at_300_K": 0.0013, "coefficient_at_300_K_cm³_per_s": 2.8e-15, "cross_section_cm²": {"150 K": 4.9e-23, "450 K": 8e-22}, "its_activation_energy_near_300_K_eV": 0.06}}, "agreement_between_methods": {"the_level_lies": {"in the gap's lower half": "HSE06, DD-r²SCAN, HISS and r²SCAN"}, "the_lower_barrier_on_the_curves_is": {"the hole's": "HSE06, DD-r²SCAN, HISS and r²SCAN"}, "the_electron's_capture_is": {"inverted": "HSE06, DD-r²SCAN, HISS and r²SCAN"}, "the_hole's_capture_is": {"inverted": "HSE06, DD-r²SCAN and HISS", "not inverted": "r²SCAN"}, "range_of_λ_among_the_hybrids_as_percent_of_its_mean": 9}, "atoms_in_HSE06": {"orbital_that_takes_the_carrier": "By Löwdin's projections at x = 0.5 and one k-point, which can make like atoms differ, it has 45% on Cu1 (mostly d), 17% on O4 (mostly p) and 15% on O8 (mostly p), and 1% on the half of the atoms that is furthest from the defect.", "bonds_and_near_distances_that_change_most_Å_from_+2_to_+1": ["O4–Al3 2.128 → 1.966", "O8–Cu1 1.930 → 2.082", "Al4–O8 2.108 → 1.957", "O4–Cu1 1.923 → 2.071", "Al2–O6 2.128 → 2.043", "Al5–O9 2.109 → 2.038"], "columns": "atom | place at x = 0, in Å from the defect's middle | move to x = 1, in Å | moments at x = 0 and 1, in μB | Bader charges likewise", "nearest_atoms": ["Cu1 | 0.00 0.00 1.12 | 0.00 0.00 -0.01 | 1.01 0.70 | 1.35 1.12", "Mg1 | 0.00 0.00 -1.12 | 0.03 0.00 0.03 | 0.00 0.00 | 1.73 1.72", "O1 | 0.73 1.35 -2.25 | 0.01 0.00 0.00 | 0.00 0.00 | -1.71 -1.72", "O2 | 0.81 -1.31 -2.25 | 0.00 0.00 -0.01 | 0.00 0.00 | -1.71 -1.72", "O3 | -1.53 -0.04 -2.25 | 0.01 0.01 0.01 | 0.00 0.00 | -1.71 -1.72", "O4 | 1.65 -0.07 0.12 | 0.12 -0.03 -0.09 | 0.15 0.00 | -1.53 -1.67", "O5 | -0.77 1.46 0.12 | 0.00 0.03 -0.01 | 0.15 0.07 | -1.53 -1.60", "O6 | -0.88 -1.39 0.12 | -0.04 -0.01 -0.01 | 0.15 0.07 | -1.53 -1.61", "O7 | 0.75 -1.39 2.23 | -0.01 -0.03 0.00 | 0.14 0.07 | -1.55 -1.62", "O8 | -1.58 0.04 2.23 | -0.11 0.03 0.09 | 0.14 0.00 | -1.55 -1.68", "O9 | 0.83 1.35 2.23 | 0.03 0.01 0.01 | 0.14 0.07 | -1.55 -1.62", "Al1 | 0.00 0.00 3.41 | -0.03 0.00 -0.04 | 0.00 0.00 | 2.58 2.58", "Al2 | -2.42 -1.36 -1.34 | 0.03 0.00 0.04 | 0.00 0.00 | 2.59 2.59", "Al3 | 2.39 -1.42 -1.34 | 0.01 0.04 0.02 | 0.00 0.00 | 2.59 2.59", "Al4 | -2.41 1.43 3.58 | -0.01 -0.04 -0.01 | 0.01 0.00 | 2.59 2.59", "Al5 | 2.44 1.37 3.58 | -0.03 -0.01 -0.03 | 0.01 0.00 | 2.59 2.59"]}, "curves_in_HSE06": {"columns": "x | Q in u½Å | the cell's energy in eV above its own minimum, of Mg_Al–Cu_i(+2) | of Mg_Al–Cu_i(+1). Brackets mark a point that the curve leaves out, as one charge's electrons are changing their state there or before it, and a dash one that wasn't obtained.", "points": ["-1.64 | -2.18 | 2.627 | –", "-1.24 | -1.64 | 1.420 | –", "-0.83 | -1.10 | 0.615 | –", "-0.42 | -0.55 | 0.149 | (1.512)", "0.00 | 0.00 | 0.000 | 0.871", "0.25 | 0.33 | 0.051 | 0.493", "0.50 | 0.66 | 0.199 | 0.219", "0.75 | 0.99 | 0.441 | 0.055", "1.00 | 1.33 | 0.771 | 0.000", "1.40 | 1.86 | 1.469 | 0.141", "1.82 | 2.42 | (2.203) | 0.605", "2.25 | 2.98 | – | 1.410", "2.68 | 3.55 | – | 2.616"]}, "host_crystal": {"primitive_cell_Å": ["-4.7596 0.0000 0.0000", "2.3798 -4.1219 0.0000", "-2.3798 1.3740 4.3321"], "supercell_matrix": [[-2, -3, -1], [0, 2, -1], [3, 0, -1]], "nearest_image_Å": 12.7, "means_over_directions_in_r²SCAN": {"optical_permittivity": 3.1, "static_permittivity": 10.1, "mean_longitudinal_optical_phonon_meV": 108}, "masses_of_one_band_and_valley_in_HSE06": {"electron": {"density_of_states": 0.38, "harmonic_mean": 0.38}, "hole": {"density_of_states": 2.1, "harmonic_mean": 0.9}}}, "notes_on_the_results": {"notes_with_values_in_HSE06_unless_they_name_another_method": ["The search for starts, in HSE06 or r²SCAN, met a state a little under its own lowest Mg_Al–Cu_i(+2), at this charge or another, in which the host had rearranged further or another defect had formed. That state wasn't taken as a start."]}, "run_times": ["HSE06 relaxation and search for lower electronic states in our DFT code, 3 runs (191 atoms): 28 to 45 s each on one H100.", "HSE06 in our DFT code: both charges' relaxations, the points of both curves, and the searches for lower electronic states (191 atoms): 183 s on one H100.", "HSE06 relaxation of the perfect supercell, and band edges in the primitive cell, in our DFT code (190 atoms): 22 s on one H200.", "HSE06 electron–phonon couplings with the band edges in our DFT code (191 atoms): 149 s on one H100.", "DD-r²SCAN in our DFT code: both charges' relaxations, the points of both curves, and the searches for lower electronic states (191 atoms): 277 s on one H100.", "DD-r²SCAN relaxation of the perfect supercell, and band edges in the primitive cell, in our DFT code (190 atoms): 14 s on one H200.", "HISS in our DFT code: both charges' relaxations, the points of both curves, and the searches for lower electronic states (191 atoms): 249 s on one H100.", "HISS relaxation of the perfect supercell, and band edges in the primitive cell, in our DFT code (190 atoms): 28 s on one H200.", "r²SCAN in our DFT code: both charges' relaxations, the points of both curves, and the searches for lower electronic states (191 atoms): 857 s on 32 vCPUs (Intel Xeon 6975P-C).", "r²SCAN relaxation of the perfect supercell, and band edges in the primitive cell, in our DFT code (190 atoms): 12 s on 32 vCPUs (AMD EPYC)."]}